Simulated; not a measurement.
{"formula": "CaFe2SnO6", "space_group": "R3", "property": "band gap", "method": {"name": "HSE06, without phonons or spin–orbit coupling, but for the values that name the coupling", "program": "dft", "known_error": "In our tests on 44 magnetic insulators of 3d metals, HSE06 missed the measured gap, mostly an edge of absorption, by 0.7 eV on average, and was usually too wide."}, "notes": ["The least direct gap is taken within one spin.", "Excitations within a partly filled d shell can absorb light far below this gap.", "That is with the moments along c, and is only an estimate, since a magnet's band edges may be other states in the two methods.", "Coordinates of k are in the reciprocal axes of the conventional cell.", "The remaining notes are on the crystal's structure and ground state.", "r²SCAN+U can choose the wrong magnetic order, or give one to a crystal that really has none."], "values": {"band_gap_eV": 3.57, "gap_type": "between opposite spins", "valence_top_at": "zone-boundary point k = (0, 0, 1.5)", "conduction_bottom_at": "Γ", "least_direct_gap_eV": 3.73, "least_direct_gap_at": "zone-boundary point k = (0.5, 0, 0.5)", "band_gap_with_spin_orbit_eV": 3.57, "sizes_of_the_largest_moments_within_atomic_spheres_μB": {"Fe": 3.99}}, "structure": {"cell": {"a": 5.319, "c": 14.091}, "sites": [["Ca", "3a", 0, 0, 0], ["Fe", "3a", 0, 0, 0.2222], ["Fe", "3a", 0, 0, 0.7252], ["Sn", "3a", 0, 0, 0.5162], ["O", "9b", 0.0268, 0.3425, 0.7918], ["O", "9b", 0.0843, 0.7288, 0.2868]], "relaxed_in": "r²SCAN+U (U = 2.5 eV on Fe)", "starting_structure": "a calculated one from the Alexandria database"}, "ground_state": {"method": "r²SCAN+U", "program": "dft", "energy_above_hull_meV_per_atom": 44, "band_gap_eV": 2.6, "band_gap_with_spin_orbit_eV": 2.6, "magnetic_order": "ferrimagnetic"}, "notes_on_the_results": {"notes": ["The valence top is in the spin of the positive moments, and the conduction bottom in the other.", "Spin–orbit coupling doesn't change the gap in r²SCAN+U on this structure, and so is taken not to change HSE06's.", "The remaining notes are on the crystal's structure and ground state.", "The crystal's relaxation began in space group P1 with 10 atoms in the primitive cell, and ended within 0.03 Å of the higher symmetry of space group R3.", "Its opposed Fe moments are equal, as in an antiferromagnet, and it counts as ferrimagnetic only because no symmetry relates their sites."]}, "run_times": {"this_property": ["HSE06 single point with band energies (10 atoms, 4×4×4 k-mesh, bands at 2 k-points, spin-polarised): 34 s on 16 vCPUs (AMD EPYC)."]}}